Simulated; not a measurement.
{"formula": "TlPb2Cl5", "space_group": "P2_1/c", "property": "dielectric response", "method": {"name": "r²SCAN perturbation theory for the field, and r²SCAN+rVV10 finite displacements for the vibrations, at 0 K", "program": "dft", "known_error": "In our tests of r²SCAN on salts of Pb or Bi, without spin–orbit coupling, the static permittivity was typically 17% from the measured one and up to 68% (12 crystals), and no electronic permittivity under 10 was compared with a measurement."}, "notes": ["The indices and the reflectance, at normal incidence, hold well below the gap and above the vibrations, and the polarisability is by Clausius and Mossotti's relation. A single permittivity is a mean over directions, and the single index and the reflectance follow from the mean electronic permittivity. The principal indices are listed lowest first, and the birefringence is their spread.", "Tensors have x along a and y in the plane of a and b, and a Born tensor is that of the atom at its site's listed position, with a row for each direction of the field. An element's sites are numbered in the structure's order.", "The listed frequencies are harmonic, at Γ and transverse, with each degenerate set given once. Stability away from Γ wasn't calculated.", "The remaining notes are on the crystal's structure and ground state.", "Without spin–orbit coupling, the gap in r²SCAN+rVV10 of a halide of Tl or Pb is typically about 10% too narrow.", "With spin–orbit coupling a gap in r²SCAN+rVV10 is usually too narrow, so it needn't be nearer the real one than the gap without."], "caution": "The crystal's structure or ground state is in some doubt; see the notes after the results.", "structure": {"cell": {"a": 8.915, "b": 7.851, "c": 12.4, "beta": 90.19}, "sites": [["Tl", "4e", 0.0109, 0.0526, 0.1666], ["Pb", "4e", 0.2464, 0.569, 0.0069], ["Pb", "4e", 0.495, 0.5167, 0.3244], ["Cl", "4e", 0.0422, 0.1777, 0.4167], ["Cl", "4e", 0.2692, 0.6868, 0.7766], ["Cl", "4e", 0.2763, 0.1556, 0.6886], ["Cl", "4e", 0.2787, 0.5389, 0.5011], ["Cl", "4e", 0.4572, 0.167, 0.4041]], "relaxed_in": "r²SCAN+rVV10", "starting_structure": "a calculated one from the Materials Project"}, "values": {"static_permittivity": 26.8, "electronic_permittivity": 4.61, "ionic_permittivity": 22.2, "refractive_index": 2.15, "principal_refractive_indices": [2.133, 2.142, 2.167], "birefringence": 0.034, "reflectance_below_the_gap": 0.133, "electronic_polarisability_Å3_per_formula_unit": 28.3, "static_permittivity_tensor": [[25.8, 0, 0.8], [0, 26.2, 0], [0.8, 0, 28.5]], "electronic_permittivity_tensor": [[4.69, 0, 0.01], [0, 4.55, 0], [0.01, 0, 4.59]], "born_charges_e": [{"site": "Tl", "mean": 2.01, "tensor": [[2.25, -0.09, 0], [-0.08, 1.9, 0.21], [0.05, 0.3, 1.88]]}, {"site": "Pb1", "mean": 3.53, "tensor": [[3.85, 0.12, 0.02], [0.05, 3.36, -0.17], [0.02, -0.02, 3.38]]}, {"site": "Pb2", "mean": 3.59, "tensor": [[3.38, -0.23, 0.02], [-0.35, 3.55, -0.17], [-0.01, -0.09, 3.84]]}, {"site": "Cl1", "mean": -1.78, "tensor": [[-2.15, 0.37, -0.01], [0.24, -1.71, 0.34], [0.02, 0.38, -1.48]]}, {"site": "Cl2", "mean": -1.89, "tensor": [[-1.94, 0.05, 0.27], [0, -1.81, -0.1], [0.34, -0.27, -1.93]]}, {"site": "Cl3", "mean": -1.77, "tensor": [[-1.66, 0.1, -0.44], [0.02, -1.86, -0.2], [-0.55, -0.16, -1.78]]}, {"site": "Cl4", "mean": -1.85, "tensor": [[-2.0, 0.21, 0.07], [0.24, -1.4, -0.03], [0.08, 0.18, -2.14]]}, {"site": "Cl5", "mean": -1.83, "tensor": [[-1.72, -0.28, 0.07], [-0.18, -2.03, 0.38], [0.05, 0.47, -1.76]]}], "infrared_active_frequencies_cm-1": [28, 29, 31, 35, 36, 38, 39, 44, 48, 54, 60, 64, 65, 66, 71, 73, 81, 84, 85, 92, 92, 97, 109, 111, 111, 117, 124, 128, 134, 138, 141, 143, 144, 151, 152, 157, 159, 161, 167, 173, 177, 203, 209, 213, 216], "permittivity_that_each_adds": [0.35, 0.07, 0.51, 0.34, 0.24, 0.11, 0.43, 0.12, 0.79, 0.24, 1.17, 2.04, 2.09, 0.02, 1.06, 1.39, 3.76, 0.42, 0.48, 2.1, 0.77, 1.39, 0.0, 0.23, 0.04, 1.42, 0.03, 0.04, 0.13, 0.08, 0.06, 0.02, 0.07, 0.03, 0.01, 0.02, 0.02, 0.03, 0.01, 0.0, 0.02, 0.0, 0.0, 0.0, 0.05], "other_optical_frequencies_cm-1": [27, 28, 30, 32, 37, 37, 39, 41, 42, 45, 49, 53, 58, 66, 67, 69, 69, 72, 78, 81, 87, 92, 98, 100, 112, 116, 117, 123, 130, 131, 131, 132, 137, 145, 147, 148, 151, 157, 158, 163, 166, 177, 178, 186, 198, 199, 204, 219], "highest_polar_longitudinal_frequency_cm-1": 226}, "ground_state": {"method": "r²SCAN+rVV10", "program": "dft", "energy_above_hull_meV_per_atom": 0, "magnetic_order": "none"}, "notes_on_the_results": {"notes": ["Of the 22.2 that the ions add to the mean permittivity, 3.76 comes from the vibration at 81 cm⁻¹ (kinetic energy 60% Cl and 39% Pb), 2.10 from that at 92 cm⁻¹ (86% Cl and 14% Pb) and 2.09 from that at 65 cm⁻¹ (47% Pb, 29% Cl and 23% Tl). The lowest vibration that adds 0.1 or more is at 28 cm⁻¹ (80% Tl and 15% Pb), and adds 0.35. The polar vibrations' mean frequency, weighted by what each adds and taken over inverse squares, is 63 cm⁻¹.", "The lowest optical vibration's kinetic energy is 74% Tl and 21% Pb, and the highest one's 99% Cl.", "The structure's symmetry forbids piezoelectricity.", "The remaining notes are on the crystal's structure and ground state.", "The ground state's band edges weren't searched for again with spin–orbit coupling, so its gap with that may be too wide."]}, "run_times": {"this_property": ["r²SCAN+rVV10 finite-difference Γ-point phonons with their ground state (32 atoms, 18 k-points): 18 min on 16 vCPUs (Intel Xeon).", "r²SCAN DFPT permittivity and Born charges with their ground state (32 atoms, 18 k-points, further k-points of its own for the field's response): 40 s on 16 vCPUs (AMD EPYC).", "Together these used 5.1 vCPU-hours."]}}